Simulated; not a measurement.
{"material": "amorphous SiO₂/largely crystalline HfO₂ with an oxide layer of In, at 10.9×10¹⁴ cations/cm²", "family": "thinner and thicker dipole layers between amorphous silica and largely crystalline hafnia", "design": {"dopant": "In", "codopant": null, "share": 50, "cations": 12}, "added_cations_1e14_per_cm2": {"In": 10.88}, "method": "Learned potentials made this structure. NEP89 quenched the two films, and PET-MAD relaxed them, and then, with every mass set to 25 u, melted the middle of the stack at 5000 K, held it at 3200 K for 4.5 ps, cooled it to 1400 K in 9 ps and then to 100 K, and relaxed it. r²SCAN at 500 eV (PAW, Γ point, dipole correction) then relaxed it for up to 12 steps, towards 0.12 eV/Å. Atoms tagged 0 stayed where the potentials put them, and those tagged 2 moved as one body. The undoped stacks' and crystalline oxides' values were calculated beforehand in the DFT code, with the same PAW files. A threshold shift is the vacuum step of a blank, which is the same stack with a layer of HfO₂, less this stack's. The blank's layer has as many cations as this one. What HSE06 adds to the blank is taken from a blank with eight. No cell was tested for whether bonds still join the silica to the hafnia.", "check_against_measurements": "At this dose the method failed its check. With La, Al and Y, mean shifts from the blank were 0.37 V off, where predicting no shift gives 0.29, though the three came out in the measured order. From the stack with no layer, which wasn't the check's zero, they were 0.20 V off. The measured values were interpolated or scaled from other doses, and the other elements and quantities are unchecked at this one. No measured shift was compared for In.", "limits": "There is no silicon channel, gate metal or fixed charge, and the layer was put at the interface by hand. The potentials have no explicit long-range electrostatics. PET-MAD's energies favour large dipoles more than r²SCAN's do, so it probably exaggerates differences between layers. The slab's free faces can set its gap. The melt's height is fixed by an assumed volume for each oxide, which the added thickness mostly repeats.", "note": "This is one small glass. Its step scatters from glass to glass by 0.6 to 1.2 V, depending on the layer, so only the mean of many is a prediction. A state's shares are as the DFT code divides it among the atoms, and another division would give other shares.", "zero_of_the_shifts": "The blank only adds HfO₂ to HfO₂, which should shift nothing, yet its vacuum step lies 0.41 ± 0.05 V from that of the stack with no layer, for an unknown cause. So the zero of these shifts is unsure by about that much, and those from the blank were mostly more negative than the measured ones. This layer's mean shift is negative from the blank and positive from the stack with no layer, so the calculation doesn't show which way it moves a threshold.", "threshold_shift_of_all_cells_V": {"mean": -0.212, "standard_error": 0.07, "cells": 126, "mean_from_the_stack_with_no_layer": 0.197}, "r2SCAN": {"vacuum_step_hafnia_less_silica_eV": -1.646, "slab_gap_eV": 2.464, "highest_filled_state_shares": {"O": 0.95, "Si": 0.01, "Hf": 0.01, "In": 0.03}, "lowest_empty_state_shares": {"O": 0.55, "Si": 0.02, "Hf": 0.02, "In": 0.4}, "threshold_shift_V": 0.038, "largest_force_left_eV_per_angstrom": 0.104, "dopants": {"In": {"effective_coordination_number": 4.66, "oxygen_bond_angstrom": 2.129, "share_of_its_oxygens_on_Si": 0.42, "share_of_its_oxygens_on_Hf": 0.42}}, "Si_O_Si_bridges": 41, "oxygens_on_one_Si": 14, "O_O_bonds": 0}, "structure_from_the_learned_potentials": {"cell_angstrom": [10.5, 10.5, 31.0], "elements": "O Si O O O O Si O O O Si O O O Si O O Si O Si O Si O O O Si O Si Si O Si Si O O O O Si O O O O O Si O O O O O Si Si Si Si O O O O O O O O Si O O Si Si Si O O Si O Si O Hf O O O Hf Hf Hf O O O Hf Hf O O O Hf Hf O O Hf O O O O Hf O O Hf Hf Hf O O O O O O Hf O Hf O O O O O Hf O Hf Hf O Hf O Hf O O O O O O Hf O Hf O O O O O Hf Hf O O O O O In O In O O O O O In In In O O O In O O O In In In In O O O In O O In", "tags": "101011110110010110111010100010111101110000100001001010100100000101101100222222211122122112121111122112221122211121212121212121212211221212111211111111111111111111111111111111", "positions_angstrom": [[10.033, 2.184, 15.505], [9.276, 6.598, 9.088], [1.09, 10.064, 10.035], [2.996, 5.014, 5.371], [9.227, 2.79, 10.498], [10.162, 8.489, 11.586], [0.475, 2.295, 16.819], [4.276, 4.362, 15.791], [1.563, 6.036, 7.102], [8.748, 6.444, 10.607], [10.431, 10.007, 11.177], [9.256, 2.443, 7.655], [2.486, 1.594, 9.095], [6.876, 2.395, 21.803], [8.118, 1.306, 7.544], [9.099, 0.179, 10.57], [3.886, 4.077, 12.13], [5.619, 5.34, 8.642], [2.97, 0.549, 11.523], [2.569, 0.234, 9.97], [8.131, 2.729, 13.769], [3.418, 9.474, 7.625], [5.527, 1.993, 13.633], [8.483, 7.932, 8.57], [1.942, 9.412, 14.696], [4.455, 5.193, 6.074], [5.246, 6.572, 5.712], [1.819, 4.564, 6.438], [6.798, 2.598, 12.828], [4.248, 5.209, 7.732], [1.772, 1.363, 12.327], [0.243, 3.435, 10.523], [1.27, 2.513, 11.347], [0.408, 4.865, 11.273], [0.328, 7.123, 9.034], [4.448, 8.772, 13.681], [5.268, 0.97, 17.128], [2.513, 1.774, 13.717], [0.644, 3.569, 8.943], [4.739, 2.2, 7.788], [10.146, 8.079, 6.66], [4.772, 8.794, 7.049], [9.031, 7.368, 11.937], [6.522, 4.073, 8.123], [7.016, 1.912, 6.51], [3.622, 9.763, 9.228], [6.17, 6.789, 8.17], [6.522, 4.094, 12.256], [5.922, 2.996, 7.032], [5.887, 7.631, 6.796], [8.189, 1.506, 10.379], [8.675, 8.676, 7.144], [7.751, 8.117, 12.504], [8.685, 10.321, 7.193], [7.129, 1.616, 11.578], [0.257, 4.085, 6.335], [2.465, 3.141, 6.96], [6.641, 0.798, 19.853], [2.119, 8.528, 7.478], [7.323, 1.287, 8.959], [10.026, 3.853, 7.789], [3.101, 0.407, 6.892], [5.366, 3.873, 5.772], [0.441, 5.315, 12.847], [0.922, 7.451, 7.541], [9.338, 3.374, 14.6], [9.726, 6.389, 13.047], [9.201, 5.213, 8.189], [5.195, 4.977, 11.834], [5.354, 5.338, 10.232], [3.167, 1.871, 7.64], [7.318, 8.254, 6.306], [9.677, 2.384, 24.099], [8.322, 9.388, 25.56], [3.071, 5.883, 25.57], [8.322, 5.883, 25.561], [9.69, 5.882, 24.093], [7.02, 4.131, 25.199], [9.69, 9.385, 24.091], [9.324, 5.931, 21.95], [3.937, 3.933, 19.932], [6.839, 9.36, 21.578], [1.775, 7.633, 25.2], [7.027, 7.634, 25.191], [1.562, 5.892, 21.754], [8.263, 0.648, 23.61], [5.872, 2.386, 25.628], [0.083, 2.468, 20.183], [8.125, 7.772, 21.544], [3.014, 4.126, 23.619], [1.586, 2.418, 21.716], [1.767, 0.636, 25.207], [4.241, 1.135, 15.905], [4.143, 9.356, 21.947], [6.4, 6.149, 18.239], [6.837, 1.036, 16.887], [5.436, 9.48, 20.056], [0.62, 2.384, 25.629], [5.542, 4.131, 23.815], [5.361, 2.368, 20.367], [2.636, 4.168, 21.502], [4.438, 5.884, 24.097], [0.294, 4.131, 23.817], [5.882, 5.889, 25.619], [4.768, 10.097, 17.943], [1.402, 3.702, 16.781], [3.026, 7.636, 23.615], [5.541, 0.638, 23.815], [4.425, 2.385, 24.106], [4.131, 2.358, 21.996], [2.679, 0.651, 21.594], [4.147, 5.836, 21.816], [5.883, 9.382, 25.621], [9.515, 7.771, 20.096], [5.552, 7.635, 23.803], [9.427, 2.213, 21.885], [7.02, 0.636, 25.198], [4.352, 7.722, 19.913], [4.437, 9.385, 24.099], [0.337, 9.327, 20.024], [3.063, 2.387, 25.588], [2.894, 7.558, 21.458], [8.264, 4.125, 23.611], [7.841, 4.263, 21.477], [0.63, 5.887, 25.624], [1.638, 9.303, 21.515], [3.071, 9.387, 25.571], [7.079, 8.789, 18.95], [0.294, 0.638, 23.816], [3.012, 0.647, 23.62], [5.249, 5.71, 19.849], [6.868, 6.202, 21.16], [1.769, 4.131, 25.206], [8.314, 2.386, 25.579], [6.44, 4.031, 19.982], [0.304, 7.634, 23.806], [8.943, 4.582, 15.598], [8.277, 7.636, 23.606], [8.037, 0.65, 21.518], [0.034, 5.851, 20.203], [1.575, 7.324, 19.761], [0.63, 9.381, 25.622], [9.266, 4.13, 20.147], [9.428, 9.475, 21.99], [0.059, 3.944, 13.669], [5.294, 6.121, 16.457], [9.716, 6.129, 18.213], [3.746, 0.074, 14.246], [4.649, 2.193, 18.136], [10.127, 2.297, 18.176], [1.394, 0.773, 19.853], [4.022, 0.606, 20.109], [3.79, 5.731, 18.202], [8.025, 7.372, 17.637], [2.748, 7.49, 14.355], [0.596, 9.361, 16.212], [1.476, 1.016, 16.753], [1.133, 7.146, 16.209], [3.828, 7.548, 16.154], [8.053, 0.085, 18.19], [9.277, 9.184, 17.17], [9.328, 0.376, 19.862], [1.566, 9.248, 18.175], [3.978, 3.343, 14.016], [2.815, 0.436, 18.248], [6.248, 7.696, 13.736], [2.57, 7.392, 17.833], [0.508, 0.34, 12.48], [5.12, 6.227, 12.865], [1.266, 4.162, 19.842], [3.361, 3.807, 17.634], [6.898, 7.206, 15.695], [1.803, 5.916, 13.46], [0.042, 5.432, 16.476]]}, "structure_after_r2SCAN": {"cell_angstrom": [10.5, 10.5, 31.0], "elements": "O Si O O O O Si O O O Si O O O Si O O Si O Si O Si O O O Si O Si Si O Si Si O O O O Si O O O O O Si O O O O O Si Si Si Si O O O O O O O O Si O O Si Si Si O O Si O Si O Hf O O O Hf Hf Hf O O O Hf Hf O O O Hf Hf O O Hf O O O O Hf O O Hf Hf Hf O O O O O O Hf O Hf O O O O O Hf O Hf Hf O Hf O Hf O O O O O O Hf O Hf O O O O O Hf Hf O O O O O In O In O O O O O In In In O O O In O O O In In In In O O O In O O In", "tags": "101011110110010110111010100010111101110000100001001010100100000101101100222222211122122112121111122112221122211121212121212121212211221212111211111111111111111111111111111111", "positions_angstrom": [[9.876, 1.858, 15.176], [9.276, 6.598, 9.088], [1.033, 10.04, 9.976], [2.996, 5.014, 5.371], [9.171, 2.703, 10.5], [10.121, 8.388, 11.522], [0.335, 1.865, 16.476], [4.242, 3.903, 15.52], [1.563, 6.036, 7.102], [8.732, 6.368, 10.59], [10.346, 9.901, 11.088], [9.256, 2.443, 7.655], [2.486, 1.594, 9.095], [6.71, 1.905, 21.443], [8.118, 1.306, 7.544], [9.014, 0.063, 10.492], [3.715, 3.961, 11.788], [5.619, 5.34, 8.642], [2.833, 0.444, 11.546], [2.52, 0.208, 9.941], [7.734, 2.491, 13.844], [3.418, 9.474, 7.625], [5.139, 1.763, 13.37], [8.483, 7.932, 8.57], [1.906, 9.021, 14.317], [4.455, 5.193, 6.074], [5.246, 6.572, 5.712], [1.819, 4.564, 6.438], [6.52, 2.379, 12.765], [4.248, 5.209, 7.732], [1.567, 1.25, 12.298], [0.179, 3.354, 10.481], [1.196, 2.41, 11.284], [0.361, 4.789, 11.198], [0.328, 7.123, 9.034], [4.428, 8.591, 13.356], [5.199, 0.432, 16.823], [2.265, 1.652, 13.692], [0.644, 3.569, 8.943], [4.739, 2.2, 7.788], [10.146, 8.079, 6.66], [4.772, 8.794, 7.049], [9.032, 7.255, 11.934], [6.522, 4.073, 8.123], [7.016, 1.912, 6.51], [3.622, 9.763, 9.228], [6.17, 6.789, 8.17], [6.312, 3.904, 12.228], [5.922, 2.996, 7.032], [5.887, 7.631, 6.796], [8.141, 1.419, 10.378], [8.675, 8.676, 7.144], [7.739, 7.938, 12.537], [8.685, 10.321, 7.193], [7.045, 1.458, 11.544], [0.257, 4.085, 6.335], [2.465, 3.141, 6.96], [6.518, 0.312, 19.477], [2.119, 8.528, 7.478], [7.323, 1.287, 8.959], [10.026, 3.853, 7.789], [3.101, 0.407, 6.892], [5.366, 3.873, 5.772], [0.326, 5.061, 12.794], [0.922, 7.451, 7.541], [9.085, 3.096, 14.458], [9.811, 6.312, 13.029], [9.201, 5.213, 8.189], [5.058, 4.845, 11.744], [5.373, 5.368, 10.231], [3.167, 1.871, 7.64], [7.318, 8.254, 6.306], [9.476, 1.908, 23.719], [8.121, 8.912, 25.18], [2.87, 5.408, 25.19], [8.121, 5.408, 25.181], [9.489, 5.407, 23.713], [6.819, 3.655, 24.819], [9.488, 8.909, 23.711], [9.155, 5.464, 21.575], [3.786, 3.419, 19.538], [6.656, 8.899, 21.247], [1.574, 7.158, 24.82], [6.826, 7.158, 24.811], [1.413, 5.417, 21.385], [8.062, 0.172, 23.229], [5.671, 1.91, 25.248], [-0.079, 1.99, 19.811], [7.969, 7.326, 21.151], [2.812, 3.65, 23.238], [1.408, 1.932, 21.346], [1.566, 0.16, 24.827], [4.026, 0.541, 15.729], [3.959, 8.871, 21.558], [6.35, 5.637, 17.935], [6.746, 0.43, 16.462], [5.284, 8.998, 19.71], [0.418, 1.908, 25.249], [5.341, 3.656, 23.435], [5.229, 1.873, 20.012], [2.48, 3.673, 21.122], [4.236, 5.408, 23.717], [0.093, 3.656, 23.436], [5.681, 5.413, 25.239], [4.721, 9.579, 17.667], [1.333, 3.228, 16.474], [2.825, 7.16, 23.235], [5.34, 0.162, 23.435], [4.224, 1.91, 23.726], [3.947, 1.894, 21.619], [2.503, 0.176, 21.2], [3.982, 5.365, 21.412], [5.682, 8.907, 25.241], [9.401, 7.309, 19.737], [5.351, 7.16, 23.423], [9.249, 1.756, 21.511], [6.819, 0.161, 24.818], [4.168, 7.268, 19.493], [4.236, 8.91, 23.719], [0.245, 8.836, 19.505], [2.862, 1.911, 25.208], [2.711, 7.09, 21.075], [8.063, 3.649, 23.231], [7.702, 3.78, 21.107], [0.429, 5.412, 25.244], [1.456, 8.84, 21.075], [2.87, 8.911, 25.191], [7.01, 8.271, 18.694], [0.092, 0.162, 23.436], [2.811, 0.172, 23.24], [5.134, 5.218, 19.504], [6.714, 5.733, 20.804], [1.568, 3.655, 24.826], [8.113, 1.91, 25.198], [6.29, 3.547, 19.638], [0.103, 7.159, 23.426], [8.863, 4.295, 15.499], [8.076, 7.16, 23.226], [7.89, 0.159, 21.151], [-0.098, 5.377, 19.851], [1.442, 6.863, 19.366], [0.428, 8.906, 25.242], [9.119, 3.663, 19.777], [9.222, 9.0, 21.64], [-0.325, 3.679, 13.378], [5.313, 5.61, 16.129], [9.693, 5.662, 17.893], [3.655, -0.103, 13.834], [4.656, 1.712, 17.797], [9.968, 1.857, 17.817], [1.273, 0.332, 19.424], [3.876, 0.142, 19.739], [3.728, 5.257, 17.853], [7.993, 6.863, 17.391], [2.829, 7.142, 14.045], [0.569, 8.902, 15.86], [1.27, 0.543, 16.39], [1.192, 6.765, 15.94], [3.922, 7.107, 15.805], [7.948, -0.436, 17.85], [9.327, 8.69, 16.999], [9.213, -0.092, 19.506], [1.6, 8.805, 17.802], [3.603, 3.289, 13.688], [2.741, 0.036, 17.81], [6.153, 7.518, 13.663], [2.684, 7.012, 17.527], [0.317, 0.242, 12.419], [4.895, 5.981, 12.927], [1.127, 3.68, 19.481], [3.301, 3.321, 17.323], [6.902, 6.801, 15.473], [1.756, 5.344, 13.53], [0.115, 5.052, 16.179]]}, "run_times": ["melt and quench of 2 cells with the learned potential PET-MAD, 64 runs (174 atoms): 3,226 to 5,689 s each on 4 vCPUs (AMD EPYC, Intel Xeon).", "r²SCAN relaxation, 127 runs (174 atoms): 132 to 1,174 s each on 16 vCPUs (AMD EPYC, Intel Xeon).", "HSE06 single point, 4 runs (174 atoms): 539 to 1,012 s each on 16 vCPUs (AMD EPYC, Intel Xeon)."]}